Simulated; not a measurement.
{"formula": "ZrTi2O6", "space_group": "Cm", "property": "electric field gradients and quadrupole couplings", "method": {"name": "r²SCAN", "program": "dft", "known_error": "In our tests on 74 crystals, 83 quadrupole couplings of various elements lay typically 10% from the measured ones, and within 25% four times in five, though small ones can be far off."}, "notes": ["The gradients are for atoms at rest. Vzz is the tensor's principal value of largest size. A coupling is the size of eQVzz/h, for the isotope's tabulated quadrupole moment Q (Stone, IAEA, INDC(NDS)-0833, 2021). A site's number counts its element's sites in the structure's order.", "The remaining notes are on the crystal's structure and ground state.", "In a wide-gap oxide of Ti, V, Nb, Ta, Mo or W, the gap in r²SCAN is typically 0 to 15% below the measured edge of absorption, by our tests."], "caution": "Some of these results are doubtful; see the notes after them.", "values": {"sites": {"Zr": {"Vzz_1e21_V_per_m2": 14.8, "asymmetry": 0.17, "isotope": "91Zr", "quadrupole_coupling_size_MHz": 63.1, "highest_NQR_line_MHz": 18.8}, "Ti1": {"Vzz_1e21_V_per_m2": 4.44, "asymmetry": 0.29, "Vzz_axis": "at 70° to its shortest bond (to O)", "isotope": "49Ti", "quadrupole_coupling_size_MHz": 26.5, "highest_NQR_line_MHz": 5.63}, "Ti2": {"Vzz_1e21_V_per_m2": -1.52, "asymmetry": 0.36, "Vzz_axis": "along a", "isotope": "49Ti", "quadrupole_coupling_size_MHz": 9.06, "highest_NQR_line_MHz": 1.91}, "O1": {"Vzz_1e21_V_per_m2": -1.71, "asymmetry": 0.33, "isotope": "17O", "quadrupole_coupling_size_MHz": 1.06, "highest_NQR_line_MHz": 0.31}, "O2": {"Vzz_1e21_V_per_m2": 0.81, "asymmetry": 0.95, "isotope": "17O", "quadrupole_coupling_size_MHz": 0.501, "highest_NQR_line_MHz": 0.134}, "O3": {"Vzz_1e21_V_per_m2": -0.82, "asymmetry": 0.12, "isotope": "17O", "quadrupole_coupling_size_MHz": 0.507, "highest_NQR_line_MHz": 0.151}, "O4": {"Vzz_1e21_V_per_m2": -2.61, "asymmetry": 0.82, "isotope": "17O", "quadrupole_coupling_size_MHz": 1.62, "highest_NQR_line_MHz": 0.441}, "O5": {"Vzz_1e21_V_per_m2": 1.25, "asymmetry": 0.06, "isotope": "17O", "quadrupole_coupling_size_MHz": 0.776, "highest_NQR_line_MHz": 0.232}, "O6": {"Vzz_1e21_V_per_m2": -1.04, "asymmetry": 0.96, "isotope": "17O", "quadrupole_coupling_size_MHz": 0.641, "highest_NQR_line_MHz": 0.17}}}, "structure": {"cell": {"a": 9.819, "b": 3.653, "c": 6.625, "beta": 118.86}, "sites": [["Zr", "2a", 0, 0, 0], ["Ti", "2a", 0.1547, 0, 0.6007], ["Ti", "2a", 0.7991, 0, 0.3573], ["O", "2a", 0.2382, 0, 0.3471], ["O", "2a", 0.3344, 0, 0.8723], ["O", "2a", 0.6215, 0, 0.0568], ["O", "2a", 0.6812, 0, 0.5496], ["O", "2a", 0.9464, 0, 0.2632], ["O", "2a", 0.9913, 0, 0.6725]], "relaxed_in": "r²SCAN", "starting_structure": "a calculated one from the Alexandria database"}, "ground_state": {"method": "r²SCAN", "program": "dft", "energy_above_hull_meV_per_atom": 45, "magnetic_order": "none"}, "notes_on_the_results": {"notes": ["Where the asymmetry is near 1, Vzz's sign and axis say little.", "The remaining notes are on the crystal's structure and ground state.", "Another structure of this formula, one from the Materials Project in space group P1, lies 12 meV per atom below the crystal."]}, "run_times": {"this_property": ["r²SCAN single point with electric field gradients (9 atoms, 400 k-points): 21 s on 4 vCPUs (AMD EPYC)."]}}